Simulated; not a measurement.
{"formula": "Na2ZnGe", "space_group": "Cmcm", "property": "Seebeck coefficient against doping and temperature", "of": {"carriers": "electrons"}, "method": {"name": "Boltzmann equation at a constant relaxation time, on r²SCAN's bands with spin–orbit coupling", "program": "The DFT code and BoltzTraP2 26.3.1", "known_error": "In our tests on six undoped semimetals at 300 K, it had the wrong sign in four, and missed the measured coefficients by 9 to 177 μV/K. In later tests with the DFT code on ScAs and WSi₂, whose bands overlap by over 1 eV, it had the right signs, and missed their small coefficients by up to 7 μV/K. Our only test on a doped crystal whose bands overlap by over 0.1 eV in r²SCAN was Cu₃SbSe₄, which is really a semiconductor, and there it missed measured coefficients by up to 340 μV/K."}, "notes": ["BoltzTraP2 interpolated the bands from 437 k-points that symmetry leaves distinct, and misses further points near the edges by about 1 meV.", "Each mass is that of one parabolic band with as many electrons and the same conductivity or Seebeck coefficient. Those are of the electrons alone, and count the undoped crystal's own among them.", "The values without an axis are for grains of all orientations side by side.", "While one sign of carrier conducts, the coefficient depends on how the relaxation time changes with energy, and not on its length. The second set of values has scattering in proportion to the density of states, which in doped crystals missed measurements by more, nearly always falling short, and sometimes had the wrong sign. Among undoped semimetals it had the measured sign in CoSi, NbP, NbAs, TaAs and ScAs, but on r²SCAN's bands not in Fe₂VAl.", "Doping only moves the Fermi level in the static crystal's bands, which is crude at 10²¹ per cm³. Phonon drag and polarons are left out, and whether the crystal can be so doped or so heated isn't calculated."], "caution": "Some of these results are doubtful; see the notes after them.", "structure": {"cell": {"a": 9.146, "b": 7.387, "c": 5.43}, "sites": [["Na", "8g", 0.1743, 0.3579, 0.25], ["Zn", "4a", 0, 0, 0], ["Ge", "4c", 0, 0.7316, 0.25]], "relaxed_in": "r²SCAN", "starting_structure": "a measured one from the Crystallography Open Database"}, "values": {"net_doping_per_cm3": [1e+18, 1e+19, 1e+20, 1e+21], "seebeck_coefficient_microvolt_per_K": {"300 K": [-35, -37, -52, -34], "600 K": [-49, -52, -74, -61], "900 K": [-52, -55, -76, -81]}, "seebeck_coefficient_with_scattering_by_density_of_states_microvolt_per_K": {"300 K": [14, 11, -11, -28], "600 K": [10, 8, -9, -51], "900 K": [-5, -6, -19, -65]}, "seebeck_coefficient_by_axis_microvolt_per_K": {"a": {"300 K": [27, 26, 20, -25], "600 K": [49, 49, 39, -30], "900 K": [68, 67, 58, -22]}, "b": {"300 K": [-37, -38, -43, -13], "600 K": [-30, -33, -48, -28], "900 K": [0, -2, -23, -48]}, "c": {"300 K": [-72, -73, -79, -36], "600 K": [-102, -105, -117, -66], "900 K": [-114, -116, -128, -89]}}, "conductivity_over_relaxation_time_1e18_per_ohm_m_s": {"300 K": [11, 11, 14, 55], "600 K": [14, 14, 16, 55], "900 K": [18, 18, 20, 54]}, "conductivity_over_relaxation_time_by_axis_1e18_per_ohm_m_s": {"a": {"300 K": [11, 11, 9.7, 13], "600 K": [13, 12, 11, 13], "900 K": [15, 15, 14, 13]}, "b": {"300 K": [3.8, 3.8, 4.6, 10], "600 K": [4.4, 4.4, 4.9, 10], "900 K": [5.4, 5.4, 5.6, 9.8]}, "c": {"300 K": [18, 19, 26, 140], "600 K": [25, 25, 32, 140], "900 K": [34, 34, 40, 140]}}, "undoped_seebeck_coefficient_microvolt_per_K": {"300 K": -35, "600 K": -48, "900 K": -52}, "undoped_seebeck_coefficient_with_scattering_by_density_of_states_microvolt_per_K": {"300 K": 14, "600 K": 10, "900 K": -5}, "undoped_seebeck_coefficient_by_axis_microvolt_per_K": {"a": {"300 K": 27, "600 K": 49, "900 K": 68}, "b": {"300 K": -37, "600 K": -30, "900 K": 0}, "c": {"300 K": -71, "600 K": -102, "900 K": -114}}, "undoped_conductivity_over_relaxation_time_1e18_per_ohm_m_s": {"300 K": 11, "600 K": 14, "900 K": 18}, "undoped_conductivity_over_relaxation_time_by_axis_1e18_per_ohm_m_s": {"a": {"300 K": 11, "600 K": 13, "900 K": 15}, "b": {"300 K": 3.7, "600 K": 4.3, "900 K": 5.4}, "c": {"300 K": 18, "600 K": 25, "900 K": 34}}, "undoped_carriers_of_each_sign_per_cm3": {"300 K": 8.3e+19, "600 K": 1.2e+20, "900 K": 1.7e+20}, "fermi_level_above_the_conduction_band_bottom_eV": {"300 K": [0.07, 0.07, 0.1, 0.31], "600 K": [0.05, 0.06, 0.09, 0.31], "900 K": [0.04, 0.05, 0.08, 0.3]}, "conductivity_mass_in_electron_masses": {"300 K": [0.45, 0.45, 0.46, 0.51], "600 K": [0.47, 0.47, 0.48, 0.52], "900 K": [0.49, 0.49, 0.49, 0.53]}, "seebeck_mass_in_electron_masses": {"300 K": [1.1, 1.1, 1.1, 1.1], "600 K": [1.1, 1.1, 1.2, 1.1], "900 K": [1.1, 1.1, 1.1, 1.0]}, "highest_power_factor_over_relaxation_time_1e10_W_per_m_K2_s": {"300 K": 7.9, "600 K": 23, "900 K": 37}, "doping_at_that_power_factor_per_cm3": {"300 K": 5e+20, "600 K": 6e+20, "900 K": 8e+20}, "seebeck_coefficient_at_that_power_factor_microvolt_per_K": {"300 K": -50, "600 K": -79, "900 K": -91}, "with_a_coefficient_of_at_least_100_microvolt_per_K": {"highest_power_factor_over_relaxation_time_1e10_W_per_m_K2_s": {"900 K": 34}, "doping_at_that_power_factor_per_cm3": {"900 K": 5e+20}, "seebeck_coefficient_at_that_power_factor_microvolt_per_K": {"900 K": -100}}, "overlap_of_these_bands_eV": 0.23}, "ground_state": {"method": "r²SCAN", "program": "dft", "energy_above_hull_meV_per_atom": 0, "magnetic_order": "none"}, "notes_on_the_results": {"notes": ["The undoped crystal's own electrons and holes change the coefficient by 10 μV/K or more up to 10²⁰ per cm³ at 300 K, up to 10²⁰ at 600 K and up to 10²⁰ at 900 K, and the second set's often at heavier doping and lower temperature too. Those values hang on the overlap, and on giving electrons and holes the same relaxation time. r²SCAN can close a real gap. HSE06 gives these bands no gap.", "The bands have an overlap of 0.23 eV, against an overlap of 0.23 eV without spin–orbit coupling. A narrow gap or an overlap can change much with the method, and these results with it.", "Within 0.3 eV of their bottom, the conduction bands have minima at a point near k = (0, 0.17, 0) (2 valleys). Here k is in the reciprocal axes of the conventional cell. Valleys with a barrier of under 15 meV between them count as one.", "If the real crystal has a gap, even HSE06 may leave it too narrow or closed, since the structure was relaxed without one, which can move the bonds that set it.", "The undoped values hang on the overlap, and the coefficient above all on the assumption that electrons and holes have the same relaxation time. At 300 and 600 K the two sets disagree even in its sign, so the bands alone don't settle it.", "The highest power factor is sought among the dopings of 10¹⁷ to 10²¹ per cm³ that give the coefficient the carriers' own sign, and leave the Fermi level within 0.5 eV of the overlap. At 300, 600 and 900 K its coefficient is under 100 μV/K in size, so the carriers' own conduction of heat would leave a poor thermoelectric.", "The remaining notes are on the crystal's structure and ground state.", "Learned potentials relaxed some other structures of this formula and put them higher, and DFT didn't calculate them, so one may still be lower."]}, "run_times": {"this_property": ["r²SCAN+SOC single point with band energies, 4 runs (8 atoms, 288 k-points): from 13 s (bands at 45 k-points) to 32 s (bands at 253 k-points) on 16 vCPUs (AMD EPYC), summing to 81 s.", "BoltzTraP2, band interpolation and Boltzmann transport (8 atoms, 7 bands, 437 irreducible k-points): 13 s on 4 vCPUs (Intel Xeon).", "BoltzTraP2, band interpolation and search for valleys (8 atoms, 7 bands, 437 irreducible k-points): 10 s on 4 vCPUs (Intel Xeon).", "Together these used 23 vCPU-minutes."]}}